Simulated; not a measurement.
{"formula": "BaZrMoN4", "space_group": "P2_1/m", "property": "refractive index and optical absorption", "method": {"name": "r²SCAN by independent particles, moved to HSE06's gap, without excitons, local fields, phonons or spin–orbit coupling", "program": "dft", "known_error": "In our tests on 54 crystals with direct gaps over 1.2 eV, it missed the refractive index measured below the gap by 3% on average, while Abbe numbers were about a quarter too high, and absorption near the edge was often only half the measured."}, "notes": ["The onsets share the error of HSE06's gap. In our tests on 150 semiconductors to which it gave 1 to 4 eV, HSE06 missed the measured gap by 0.3 eV on average, and was up to about 1 eV too narrow in ionic ones.", "Coordinates of k are in the reciprocal axes of the conventional cell.", "The remaining notes are on the crystal's structure and ground state.", "The gap in r²SCAN is typically 20 to 30% too narrow, by our tests."], "values": {"refractive_index_at_long_wavelengths": 2.53, "electronic_permittivity": 6.42, "refractive_index_at_589_nm": 2.7, "refractive_index_at_589_nm_by_polarisation": {"along b": 2.6, "perpendicular to the ab plane": 2.62, "along a": 2.86}, "birefringence_at_long_wavelengths": 0.241, "birefringence_at_589_nm": 0.26, "abbe_number": null, "onset_of_direct_absorption_at_1_per_μm_eV": 2.71, "onset_above_band_gap_eV": 0.06, "onset_of_direct_absorption_at_10_per_μm_eV": 3.6, "direct_absorption_at_589_nm_per_μm": 0, "efficiency_of_an_ideal_solar_cell_0.5_μm_thick_by_direct_absorption_percent": 7.3}, "structure": {"cell": {"a": 5.767, "b": 5.866, "c": 7.367, "beta": 108.57}, "sites": [["Ba", "2e", 0.225, 0.25, 0.439], ["Zr", "2e", 0.321, 0.25, 0.9635], ["Mo", "2e", 0.7762, 0.25, 0.8472], ["N", "2e", -0.0002, 0.25, 0.0761], ["N", "2e", 0.9757, 0.25, 0.6942], ["N", "4f", 0.4559, 0.5125, 0.1773]], "relaxed_in": "r²SCAN", "starting_structure": "a calculated one from the Alexandria database"}, "ground_state": {"method": "r²SCAN", "program": "dft", "energy_above_hull_meV_per_atom": 63, "magnetic_order": "none"}, "notes_on_the_results": {"notes": ["Every transition is moved up by 0.66 eV, which makes the least direct gap 2.65 eV, as in HSE06. That is also its band gap.", "The transition across r²SCAN's least direct gap, at the zone-boundary point k = (0.5, 0, 0), is weak: its Kane energy 2|p|²/m is 0.27 eV, as a mean over polarisations. The first transition at that point whose mean Kane energy is 1 eV or more lies 1.10 eV higher.", "Some polarisation reaches 1 per μm at 2.65 eV, and at 3.31 eV all of them do, a spread of 0.66 eV. The first polarisation lies along b and the last at 11° from a, 90° apart.", "Up to 10 eV, the mean ε₂, smoothed by 0.1 eV, has peaks of 7.4 at 4.1 eV and 7.5 at 5.2 eV.", "The mean index rises by 0.1548 from 656 to 486 nm, for an Abbe number of 11.0, which doesn't count, since the crystal absorbs at or near those wavelengths.", "Sunlight (AM1.5G) offers 4.5 mA/cm² above the band gap of 2.65 eV, of which a film 500 nm thick on a mirror, with no reflection at its front, absorbs 3.4. With only the radiative loss of a perfect absorber with that gap, a film's efficiency would be 7.3%."]}, "run_times": {"this_property": ["HSE06 single point with band energies (14 atoms, 40 k-points, bands at 3 k-points): 19 s on 16 vCPUs (AMD EPYC).", "r²SCAN single point with independent-particle optics (14 atoms, 72 k-points, 36-point k-mesh for the optics, 134 bands, k·p interpolation between the k-points): 57 s on 4 vCPUs (AMD EPYC).", "r²SCAN single point with independent-particle optics (14 atoms, 72 k-points, 1 k-point for the optics, 52 empty bands): 25 s on 4 vCPUs (AMD EPYC).", "Together these used 11 vCPU-minutes."]}}